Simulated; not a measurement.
{"formula": "ScNiC2", "space_group": "Amm2", "property": "relaxed structure and formation energy", "method": {"name": "r²SCAN", "program": "dft", "known_error": "On alloys and other crystals with few anions or none in our tests, it missed measured formation enthalpies by 0.05 eV per atom and volumes by 1.5% on average. Its competing phases and elements may have used any of our builds. Put on one zero, their energies agreed within 0.13 meV per atom in nine of ten, but about one magnetic run in fifty ended in another state."}, "notes": ["A learned potential took the relaxation's first steps, and DFT finished it. No distortion of lower symmetry was looked for, except any that an order of spins or orbitals brings, so the crystal may be unstable against one.", "The hull is built from a list of measured and predicted phases of these elements, in the same method. Most of those were relaxed by a learned potential and then loosely by DFT, which in a few left the potential's cell as it was.", "In our tests the cohesive energies of 22 transition metals missed by 0.4 eV per atom on average, and a compound carries its elements' errors in proportion.", "The states at the Fermi level are averaged over about 0.1 eV.", "The formation energy is relative to hcp Sc (ferromagnetic in r²SCAN, unlike the real metal; the moments lower that metal by about 40 meV per Sc atom), ferromagnetic fcc Ni and graphite."], "caution": "Some of these results are doubtful; see the notes after them.", "values": {"formation_energy_eV_per_atom": -0.39, "energy_above_hull_meV_per_atom": 0, "cohesive_energy_eV_per_atom": 6.37, "band_gap_eV": 0.0, "states_at_fermi_level_per_eV_per_atom": 0.29, "unenhanced_sommerfeld_coefficient_mJ_per_K2_per_mol_of_atoms": 0.68, "density_g_per_cm3": 5.01, "volume_Å3_per_atom": 10.58, "magnetic_order": "none", "dimensions_of_bonding": 3, "is_polar": true, "nearest_neighbours_Å": {"C–C": 1.36, "Ni–C": 1.88, "Sc–C": 2.48}, "neighbours": {"Sc": "8 C (4 at 2.48 and 4 at 2.54 Å), 6 Ni (2 at 2.80 and 4 at 2.83 Å) and 2 Sc at 3.28 Å", "Ni": "4 C (2 at 1.88 and 2 at 1.94 Å) and 6 Sc (2 at 2.80 and 4 at 2.83 Å)", "C": "1 C at 1.36 Å, 2 Ni at 1.88 and 1.94 Å and 4 Sc (2 at 2.48 and 2 at 2.54 Å)"}, "shortest_distances_of_other_pairs_Å": {"Ni–Ni": 3.28}, "lowest_mixture_of_other_formulas": [{"formula": "Sc4Ni2C5", "space_group": "Pmm2", "share_of_atoms": 0.562, "formation_energy_eV_per_atom": -0.539, "structure_is_by_analogy": true}, {"formula": "Sc4Ni13C4", "space_group": "Cmmm", "share_of_atoms": 0.239, "formation_energy_eV_per_atom": -0.314, "structure_is_by_analogy": true}, {"formula": "C", "share_of_atoms": 0.199}], "energy_above_that_mixture_meV_per_atom": -12}, "structure": {"cell": {"a": 3.282, "b": 4.429, "c": 5.82}, "sites": [["Sc", "2a", 0, 0, 0], ["Ni", "2b", 0.5, 0, 0.3908], ["C", "4e", 0.5, 0.1541, 0.7026]], "relaxed_in": "r²SCAN", "before_relaxation": {"source": "a calculated one from the Alexandria database", "space_group": "Amm2", "cell": {"a": 3.282, "b": 4.472, "c": 5.844}, "sites": [["Sc", "2a", 0, 0, 0], ["Ni", "2b", 0.5, 0, 0.3884], ["C", "4e", 0.5, 0.1531, 0.7025]]}}, "notes_on_the_results": {"notes": ["Through its 8 C, Sc shares faces with 2 Sc, edges with 4 Sc and 8 Ni, and corners with 8 Sc. Through its 4 C, Ni shares edges with 8 Sc, and corners with 4 Ni (Ni–C–Ni 146°).", "Learned potentials relaxed some other structures of this formula and put them higher, and DFT didn't calculate them, so one may still be lower. The nearest is in space group P4/nmm, and is estimated to lie about 40 meV per atom higher.", "The relaxed crystal is itself among the listed phases, one built by analogy with a form of LuNiC₂.", "No lower state came from starting with parallel spins."]}, "run_times": {"relaxation_and_ground_state": ["The learned potential PET-OMat, first guess at the structure, which DFT may not use (4 atoms): 8 s on 4 vCPUs (AMD EPYC).", "r²SCAN single point, 4 runs (4 atoms): from 6 s (800 k-points, light settings) to 12 s (800 k-points, spin-polarised, light settings) on 4 vCPUs (Intel Xeon), summing to 41 s.", "r²SCAN relaxation (4 atoms, 900 k-points, 6 steps): 18 s on 4 vCPUs (Intel Xeon).", "r²SCAN relaxation (4 atoms, 4,950 k-points, 5 steps): 12 s on 16 vCPUs (AMD EPYC).", "r²SCAN single point with band energies (4 atoms, 972 k-points, bands at 790 k-points): 21 s on 4 vCPUs (Intel Xeon).", "Together these used 9.1 vCPU-minutes."]}}